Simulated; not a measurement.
{"formula": "TlSb3S5", "space_group": "P2_1/c", "property": "band gap", "method": {"name": "HSE06, without phonons or spin–orbit coupling, but for the values that name the coupling", "program": "dft", "known_error": "In our tests on 150 semiconductors to which it gave 1 to 4 eV, HSE06 missed the measured gap by 0.3 eV on average, and was up to about 1 eV too narrow in ionic ones."}, "notes": ["HSE06's band edges were sought on its k-mesh, at points where the ground state's bands lie at or near their edges, and where its own levels pointed to a narrower gap. So a place that symmetry doesn't fix is usually taken from those bands, and is only rough.", "The change that spin–orbit coupling makes to the gap is from HSE06 made self-consistent with it.", "In our tests on 16 gaps under 4 eV, HSE06 with the coupling was 0.2 eV narrower than measured on average, and it can be 1 eV narrower in an ionic crystal.", "Coordinates of k are in the reciprocal axes of the conventional cell."], "structure": {"cell": {"a": 7.247, "b": 15.568, "c": 8.985, "beta": 113.73}, "sites": [["Tl", "4e", 0.0096, 0.231, 0.0373], ["Sb", "4e", -0.0018, 0.0062, 0.2817], ["Sb", "4e", 0.4742, 0.5957, 0.1098], ["Sb", "4e", 0.4962, 0.1311, 0.9321], ["S", "4e", 0.2221, 0.0615, 0.6071], ["S", "4e", 0.2181, 0.6264, 0.8348], ["S", "4e", 0.2496, 0.053, 0.0041], ["S", "4e", 0.2943, 0.661, 0.2609], ["S", "4e", 0.3149, 0.2288, 0.3891]], "relaxed_in": "r²SCAN+rVV10", "starting_structure": "a measured one from the Crystallography Open Database"}, "values": {"band_gap_eV": 2.12, "gap_type": "indirect, but nearly direct", "valence_top_at": "near k = (0.22, 0, 0.02)", "conduction_bottom_at": "near k = (0.36, 0, −0.36)", "least_direct_gap_eV": 2.15, "least_direct_gap_at": "near k = (0.17, 0, 0.33)", "band_gap_with_spin_orbit_eV": 2.07, "least_direct_gap_with_spin_orbit_eV": 2.09}, "ground_state": {"method": "r²SCAN+rVV10", "program": "dft", "energy_above_hull_meV_per_atom": 0, "band_gap_eV": 1.71, "band_gap_with_spin_orbit_eV": 1.66, "magnetic_order": "none"}, "notes_on_the_results": {"notes": ["At their nearest, the two edges' k-points lie 0.27 Å⁻¹ apart."]}, "run_times": {"this_property": ["HSE06 single point with band energies, 2 runs (36 atoms, 6 k-points): 28 s (bands at 3 k-points) and 54 s (bands at 11 k-points) on 32 vCPUs (AMD EPYC).", "HSE06+SOC single point with band energies (36 atoms, 6 k-points, bands at 3 k-points): 4.0 min on 32 vCPUs (AMD EPYC).", "Together these used 2.9 vCPU-hours."]}}